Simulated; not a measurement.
{"formula": "PuP2IO8", "space_group": "C2/m", "property": "magnetic ordering temperature, exchange couplings and magnons", "method": {"name": "r²SCAN+U (U = 1 eV on Pu) fit to collinear orders' energies, with a classical Monte Carlo", "program": "The DFT code and UppASD 6.0.2", "known_error": "Our tests had too few crystals with such spins to give its error."}, "notes": ["The couplings are from the energies of collinear orders, with the relaxed crystal held. 10 runs were made, in cells of up to 24 atoms. The k-meshes have 42 to 50 points.", "The Curie–Weiss temperature is much rougher than an ordering temperature, and can have the wrong sign where couplings compete.", "With the same couplings, quantum spins S would have mean-field and Curie–Weiss temperatures (S + 1)/S times as large as these classical ones.", "With a U the couplings and magnons may still be too strong. Classical spins order too low, which can hide that in the temperature.", "The remaining notes are on the crystal's structure and ground state.", "r²SCAN+U can choose the wrong magnetic order, or give one to a crystal that really has none."], "caution": "Some of these results are doubtful; see the notes after them.", "structure": {"cell": {"a": 9.539, "b": 5.782, "c": 8.75, "beta": 106.49}, "sites": [["Pu", "2a", 0, 0, 0], ["P", "4i", 0.299, 0, 0.8006], ["I", "2c", 0, 0, 0.5], ["O", "4i", 0.1836, 0, 0.8908], ["O", "4i", 0.2231, 0, 0.6149], ["O", "8j", 0.108, 0.2815, 0.1653]], "relaxed_in": "r²SCAN+U (U = 1 eV on Pu)", "starting_structure": "a calculated one from the Alexandria database"}, "values": {"neel_temperature_K": null}, "ground_state": {"method": "r²SCAN+U", "program": "dft", "energy_above_hull_meV_per_atom": 66, "magnetic_order": "antiferromagnetic"}, "notes_on_the_results": {"notes": ["The fit is too poor for any of the figures below to be given as a value. Such a misfit comes from couplings of more than two spins, from orbitals that are filled differently in different orders, or from longer couplings than could be fitted.", "They are fitted to E = −Σ J e·e over pairs of unit vectors, so a positive J favours parallel spins. There are 4 couplings, out to 9.2 Å, which take in those of longer bonds. Of the couplings, 3 are too small to tell from none, and taken as none. The fit misses the energies by 1.0 meV per spin, where those energies span 3.8 meV per spin. The spins are Pu 3.0 μB, by the orders' net moments. Spin–orbit coupling is left out, and the functional describes the f moments of Pu badly, so what follows may be far from the truth.", "The chief couplings in meV, each with the first atom's number of such neighbours and how their spins lie: Pu–Pu −0.97 (2 at 5.78 Å, opposed).", "All of one atom's couplings add up to: Pu +1.93 meV. In such a sum each counts as positive where it favours this order. In the model, parallel spins lie 1.9 meV per spin above this order, with the structure held.", "In the model this order is stable against every small turn, so no spiral, canting or other order lies lower.", "In a classical Monte Carlo (UppASD) it orders at 0.25 K, against 7.5 K in mean field. Its couplings of over a twentieth of the strongest join the spins only into chains. The Monte Carlo's figure then rests on what little holds the order together, and on the shape of the sample that was simulated, so it isn't given as a value. Whether and where the real crystal orders would also depend on quantum fluctuations and on the anisotropy, which is left out. The Curie–Weiss temperature is −7.5 K for these classical spins.", "Magnons, by UppASD's linear spin-wave theory without anisotropy: their band is 1.3 meV wide, and long waves travel at 1.1 km/s in the fastest direction. The long waves' speed in the slowest direction couldn't be settled.", "The remaining notes are on the crystal's structure and ground state.", "The ground state's moments on plutonium are the spins alone, without the orbital moments that spin–orbit coupling brings. The real moments on plutonium, and their order, may be quite different, or they may vanish."]}, "run_times": {"this_property": ["r²SCAN+U single point, 10 runs (24 atoms, spin-polarised): from 68 s (42 k-points) to 2.6 min (48 k-points) on 16 vCPUs (Intel Xeon), summing to 16 min.", "UppASD, classical Heisenberg Monte Carlo temperature scan with the model's ground state and spin waves (2 spins and 2 couplings per cell, supercells of some thousands of spins): 18 s on 16 vCPUs (AMD EPYC).", "Together these used 4.3 vCPU-hours."]}}